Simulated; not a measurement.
{"series": "Responses to fields and strains: AlN with n B on cation sites, in a cell of 48 formula units, as a film at -2% strain", "what_changes": "the number n", "about": "These values are gathered from the members' own records, and the series may have further members that aren't given here. A pair of members is compared in the methods that have both. The methods disagree on it if two put it in opposite orders, each by more than any stated margin, and it's otherwise too close to tell if one is within that margin. Signs are counted likewise. A percentage is null where the mean size is within the margin. Agreement between methods doesn't show that they're right.", "quantities": [{"quantity": "the wurtzite phase's static permittivity along c", "methods_and_checks": ["DFT, for one domain at 0 K, from structures that the learned potential PET-MAD proposed. Each functional has its own relaxations. Against measurements, the static permittivity of stress-free cells in r²SCAN+rVV10 had errors of −35 to +15% (9 values) in AlN and its alloys."], "members": [{"member": "n = 0 (Al48N48)", "r²SCAN+rVV10": 8.81, "r²SCAN": 8.84, "PBEsol": 9.41, "LDA": 9.16}, {"member": "n = 2 (Al46B2N48)", "r²SCAN+rVV10": 9.02, "r²SCAN": 9.06, "PBEsol": 9.58, "LDA": 9.32}, {"member": "n = 4 (Al44B4N48)", "r²SCAN+rVV10": 9.4, "r²SCAN": 9.46, "PBEsol": 9.87, "LDA": 9.57}, {"member": "n = 8 (Al40B8N48)", "note": "Its own record lists a doubt. The wurtzite phase's ions don't respond linearly to strains of ±0.5% in r²SCAN+rVV10, so its linear values may hold only for much smaller ones.", "r²SCAN+rVV10": 12.05, "r²SCAN": 12.15, "PBEsol": 10.61, "LDA": 10.13}], "agreement": {"margin": 0.05, "all methods": {"on_each_member's_sign": {"agree": 4, "disagree": 0}, "on_each_pair's_order": {"agree": 6, "disagree": 0}}, "r²SCAN against r²SCAN+rVV10": {"on_each_member's_sign": {"agree": 4, "disagree": 0}, "on_each_pair's_order": {"agree": 6, "disagree": 0}, "mean_difference": 0.0575, "mean_absolute_difference_as_percent_of_the_mean_size": 0.6, "mean_absolute_difference_in_changes_between_members_as_percent_of_their_mean_size": 2.3}, "PBEsol against r²SCAN+rVV10": {"on_each_member's_sign": {"agree": 4, "disagree": 0}, "on_each_pair's_order": {"agree": 6, "disagree": 0}, "mean_difference": 0.0475, "mean_absolute_difference_as_percent_of_the_mean_size": 7.8, "mean_absolute_difference_in_changes_between_members_as_percent_of_their_mean_size": 61.5}, "LDA against r²SCAN+rVV10": {"on_each_member's_sign": {"agree": 4, "disagree": 0}, "on_each_pair's_order": {"agree": 6, "disagree": 0}, "mean_difference": -0.275, "mean_absolute_difference_as_percent_of_the_mean_size": 7.0, "mean_absolute_difference_in_changes_between_members_as_percent_of_their_mean_size": 68.7}}}, {"quantity": "the wurtzite phase's e33, in C/m²", "methods_and_checks": ["DFT, for one domain at 0 K, from structures that the learned potential PET-MAD proposed. Each functional has its own relaxations. Against measurements, the constants e of stress-free cells in r²SCAN+rVV10 had errors of −13 to +24% (14 values) in AlN and its alloys."], "members": [{"member": "n = 0 (Al48N48)", "r²SCAN+rVV10": 1.18, "r²SCAN": 1.13, "PBEsol": 1.24, "LDA": 1.3}, {"member": "n = 2 (Al46B2N48)", "r²SCAN+rVV10": 1.1, "r²SCAN": 1.05, "PBEsol": 1.18, "LDA": 1.25}, {"member": "n = 4 (Al44B4N48)", "r²SCAN+rVV10": 0.93, "r²SCAN": 0.87, "PBEsol": 1.08, "LDA": 1.15}, {"member": "n = 8 (Al40B8N48)", "note": "Its own record lists a doubt. The wurtzite phase's ions don't respond linearly to strains of ±0.5% in r²SCAN+rVV10, so its linear values may hold only for much smaller ones.", "r²SCAN+rVV10": -0.86, "r²SCAN": -0.6, "PBEsol": 0.62, "LDA": 0.8}], "agreement": {"margin": 0.015, "all methods": {"on_each_member's_sign": {"agree": 3, "disagree": 1}, "on_each_pair's_order": {"agree": 6, "disagree": 0}}, "r²SCAN against r²SCAN+rVV10": {"on_each_member's_sign": {"agree": 4, "disagree": 0}, "on_each_pair's_order": {"agree": 6, "disagree": 0}, "mean_difference": 0.025, "mean_absolute_difference_as_percent_of_the_mean_size": 10.3, "mean_absolute_difference_in_changes_between_members_as_percent_of_their_mean_size": 15.3}, "PBEsol against r²SCAN+rVV10": {"on_each_member's_sign": {"agree": 3, "disagree": 1}, "on_each_pair's_order": {"agree": 6, "disagree": 0}, "mean_difference": 0.443, "mean_absolute_difference_as_percent_of_the_mean_size": 43.5, "mean_absolute_difference_in_changes_between_members_as_percent_of_their_mean_size": 68.8}, "LDA against r²SCAN+rVV10": {"on_each_member's_sign": {"agree": 3, "disagree": 1}, "on_each_pair's_order": {"agree": 6, "disagree": 0}, "mean_difference": 0.537, "mean_absolute_difference_as_percent_of_the_mean_size": 52.8, "mean_absolute_difference_in_changes_between_members_as_percent_of_their_mean_size": 74.6}}}, {"quantity": "the wurtzite phase's d33 with its plane clamped, in pm/V", "methods_and_checks": ["DFT, for one domain at 0 K, from structures that the learned potential PET-MAD proposed. Each functional has its own relaxations. Against measurements, the constants d of stress-free cells in r²SCAN+rVV10 had errors of −22 to +28% (9 values) in AlN and its alloys."], "members": [{"member": "n = 0 (Al48N48)", "r²SCAN+rVV10": 2.65, "r²SCAN": 2.56, "PBEsol": 3.0, "LDA": 3.0}, {"member": "n = 2 (Al46B2N48)", "r²SCAN+rVV10": 2.44, "r²SCAN": 2.35, "PBEsol": 2.82, "LDA": 2.83}, {"member": "n = 4 (Al44B4N48)", "r²SCAN+rVV10": 2.08, "r²SCAN": 1.96, "PBEsol": 2.56, "LDA": 2.61}, {"member": "n = 8 (Al40B8N48)", "note": "Its own record lists a doubt. The wurtzite phase's ions don't respond linearly to strains of ±0.5% in r²SCAN+rVV10, so its linear values may hold only for much smaller ones.", "r²SCAN+rVV10": -2.59, "r²SCAN": -1.61, "PBEsol": 1.5, "LDA": 1.83}], "agreement": {"margin": 0.05, "all methods": {"on_each_member's_sign": {"agree": 3, "disagree": 1}, "on_each_pair's_order": {"agree": 6, "disagree": 0}}, "r²SCAN against r²SCAN+rVV10": {"on_each_member's_sign": {"agree": 4, "disagree": 0}, "on_each_pair's_order": {"agree": 6, "disagree": 0}, "mean_difference": 0.17, "mean_absolute_difference_as_percent_of_the_mean_size": 13.1, "mean_absolute_difference_in_changes_between_members_as_percent_of_their_mean_size": 20.5}, "PBEsol against r²SCAN+rVV10": {"on_each_member's_sign": {"agree": 3, "disagree": 1}, "on_each_pair's_order": {"agree": 6, "disagree": 0}, "mean_difference": 1.32, "mean_absolute_difference_as_percent_of_the_mean_size": 54.3, "mean_absolute_difference_in_changes_between_members_as_percent_of_their_mean_size": 70.4}, "LDA against r²SCAN+rVV10": {"on_each_member's_sign": {"agree": 3, "disagree": 1}, "on_each_pair's_order": {"agree": 6, "disagree": 0}, "mean_difference": 1.42, "mean_absolute_difference_as_percent_of_the_mean_size": 58.3, "mean_absolute_difference_in_changes_between_members_as_percent_of_their_mean_size": 76.8}}}, {"quantity": "the wurtzite phase's thickness coupling kt², in %", "methods_and_checks": ["DFT, for one domain at 0 K, from structures that the learned potential PET-MAD proposed. Each functional has its own relaxations. Against measurements, the coupling of stress-free cells in r²SCAN+rVV10 had errors of −4 to +94% (7 values) in AlN and its alloys."], "members": [{"member": "n = 0 (Al48N48)", "r²SCAN+rVV10": 3.9, "r²SCAN": 3.6, "PBEsol": 4.3, "LDA": 4.6}, {"member": "n = 2 (Al46B2N48)", "r²SCAN+rVV10": 3.2, "r²SCAN": 3.0, "PBEsol": 3.8, "LDA": 4.1}, {"member": "n = 4 (Al44B4N48)", "r²SCAN+rVV10": 2.3, "r²SCAN": 2.0, "PBEsol": 3.1, "LDA": 3.4}, {"member": "n = 8 (Al40B8N48)", "note": "Its own record lists a doubt. The wurtzite phase's ions don't respond linearly to strains of ±0.5% in r²SCAN+rVV10, so its linear values may hold only for much smaller ones.", "r²SCAN+rVV10": 2.0, "r²SCAN": 0.9, "PBEsol": 1.0, "LDA": 1.6}], "agreement": {"margin": 0.15, "all methods": {"on_each_member's_sign": {"agree": 4, "disagree": 0}, "on_each_pair's_order": {"agree": 6, "disagree": 0}}, "r²SCAN against r²SCAN+rVV10": {"on_each_member's_sign": {"agree": 4, "disagree": 0}, "on_each_pair's_order": {"agree": 6, "disagree": 0}, "mean_difference": -0.475, "mean_absolute_difference_as_percent_of_the_mean_size": 16.7, "mean_absolute_difference_in_changes_between_members_as_percent_of_their_mean_size": 40.9}, "PBEsol against r²SCAN+rVV10": {"on_each_member's_sign": {"agree": 4, "disagree": 0}, "on_each_pair's_order": {"agree": 6, "disagree": 0}, "mean_difference": 0.2, "mean_absolute_difference_as_percent_of_the_mean_size": 24.6, "mean_absolute_difference_in_changes_between_members_as_percent_of_their_mean_size": 84.8}, "LDA against r²SCAN+rVV10": {"on_each_member's_sign": {"agree": 4, "disagree": 0}, "on_each_pair's_order": {"agree": 6, "disagree": 0}, "mean_difference": 0.575, "mean_absolute_difference_as_percent_of_the_mean_size": 27.2, "mean_absolute_difference_in_changes_between_members_as_percent_of_their_mean_size": 71.2}}}, {"quantity": "the wurtzite phase's C33, in GPa", "methods_and_checks": ["DFT, for one domain at 0 K, from structures that the learned potential PET-MAD proposed. Each functional has its own relaxations. Against measurements, the stiffness of stress-free cells in r²SCAN+rVV10 had errors of −16 to +14% (19 values) in AlN and its alloys."], "members": [{"member": "n = 0 (Al48N48)", "r²SCAN+rVV10": 444.0, "r²SCAN": 443.0, "PBEsol": 412.0, "LDA": 432.0}, {"member": "n = 2 (Al46B2N48)", "r²SCAN+rVV10": 450.0, "r²SCAN": 448.0, "PBEsol": 419.0, "LDA": 440.0}, {"member": "n = 4 (Al44B4N48)", "r²SCAN+rVV10": 448.0, "r²SCAN": 445.0, "PBEsol": 421.0, "LDA": 443.0}, {"member": "n = 8 (Al40B8N48)", "note": "Its own record lists a doubt. The wurtzite phase's ions don't respond linearly to strains of ±0.5% in r²SCAN+rVV10, so its linear values may hold only for much smaller ones.", "r²SCAN+rVV10": 333.0, "r²SCAN": 371.0, "PBEsol": 410.0, "LDA": 440.0}], "agreement": {"margin": 1.5, "all methods": {"on_each_member's_sign": {"agree": 4, "disagree": 0}, "on_each_pair's_order": {"agree": 3, "disagree": 2, "too_close_to_tell": 1}}, "r²SCAN against r²SCAN+rVV10": {"on_each_member's_sign": {"agree": 4, "disagree": 0}, "on_each_pair's_order": {"agree": 6, "disagree": 0}, "mean_difference": 8.0, "mean_absolute_difference_as_percent_of_the_mean_size": 2.6, "mean_absolute_difference_in_changes_between_members_as_percent_of_their_mean_size": 34.9}, "PBEsol against r²SCAN+rVV10": {"on_each_member's_sign": {"agree": 4, "disagree": 0}, "on_each_pair's_order": {"agree": 5, "disagree": 1}, "mean_difference": -3.25, "mean_absolute_difference_as_percent_of_the_mean_size": 10.0, "mean_absolute_difference_in_changes_between_members_as_percent_of_their_mean_size": 93.2}, "LDA against r²SCAN+rVV10": {"on_each_member's_sign": {"agree": 4, "disagree": 0}, "on_each_pair's_order": {"agree": 3, "disagree": 2, "too_close_to_tell": 1}, "mean_difference": 20.0, "mean_absolute_difference_as_percent_of_the_mean_size": 8.0, "mean_absolute_difference_in_changes_between_members_as_percent_of_their_mean_size": 102.0}}}]}